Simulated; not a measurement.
{"formula": "Ca4IrO6", "space_group": "R-3c", "property": "barrier to an atom's migration", "of": {"atom": "Ca", "mechanism": "interstitial", "path": "the easiest"}, "method": {"name": "r²SCAN in a supercell, on paths from nudged elastic bands in the learned potential PET-OMat", "program": "The DFT code, with UPET 0.3.1 and ASE 3.30 for the paths"}, "notes": ["The barrier is the least energy, above the lowest form of one isolated interstitial, at which the hops that were found join into an endless path. The energy to make the interstitial, its binding to other defects, and zero-point motion are left out.", "The potential's own figures, the hops' lengths and the size corrections come from structures that the learned potential PET-OMat relaxed and DFT didn't. The potential was trained on PBE.", "Each energy has its own size correction, for the strain between the defect and its periodic copies, which the potential finds in a cell of 198 atoms.", "An element's sites are numbered in the order in which the structure lists them.", "The search follows a limited number of forms and hops, and can miss a lower path.", "Fixed settings of the search for hops, unless a run says otherwise: BFGS relaxes the defect's forms to 0.015 eV/Å or for 150 steps, whichever comes first. Each hop is first relaxed halfway along, in up to 5 of the roomiest ways past the atoms in between. Only hops that may bear on a barrier, and a few more, get a band, by one of those ways. Another way gets one only if its middle lies below that band's top, so a lower way can be missed. A band starts with 5 to 9 images between its ends, and has springs of 1 eV/Å² and the improved tangent. FIRE moves it to 0.3 eV/Å or for 25 steps, and then, with its top image climbing and looser limits for the others, to 0.04 eV/Å or for 80 steps. A band that passes a resting place is split there. A top image that hasn't settled is then moved on its own, by BFGS. A hop is given up if its ends relax to other places, if over 0.12 eV/Å is left on its top image, or if an atom jumps over 2.2 Å between images. In a larger cell BFGS relaxes each form and saddle to 0.01 eV/Å or for 110 steps, with a saddle kept from moving along its band. Any band still running 120 minutes into the search is stopped, and so is any relaxation at 180 minutes.", "Fixed settings of DFT's correction of a hop: it takes up to 10 quasi-Newton steps, which start from the potential's force constants and move no atom over 0.2 Å. They end once the next is predicted to change the energy by under 0.02 eV, or 0.06 after the last that is allowed, and that change is added. A saddle whose first forces reach 0.15 eV/Å (rms) is also tested by a step off it, if any step is left.", "The values leave out spin–orbit coupling.", "The remaining notes are on the crystal's structure and ground state.", "The ground state's two gaps alone don't show whether spin–orbit coupling has inverted the bands.", "Without a U, r²SCAN can turn an insulating oxide or halide with moments into a metal.", "The magnetic orders were compared without spin–orbit coupling, which is strong on Ir, and can change which is lowest.", "r²SCAN can give a metal moments that are too large, or that the real one lacks, and can choose the wrong order."], "caution": "Some of these results are doubtful; see the notes after them.", "values": {"barrier_eV": 0.62, "path_crosses_the_crystal": "in all three directions", "hops_calculated_in_DFT": [{"between": "form A and form A", "atoms_move_by_Å": [2.34, 2.33, 1.55, 1.55], "saddle_above_the_lowest_form_eV": 0.62}, {"between": "form A and form B", "atoms_move_by_Å": [2.34, 2.15, 1.55], "saddle_above_the_lowest_form_eV": 0.62}, {"between": "form A and form A", "atoms_move_by_Å": [2.39, 2.33, 1.55, 1.55], "saddle_above_the_lowest_form_eV": 0.62}, {"between": "form A and form A", "atoms_move_by_Å": [2.4, 2.39, 1.55, 1.55], "saddle_above_the_lowest_form_eV": 0.62}, {"between": "form A and form B", "atoms_move_by_Å": [2.39, 2.15, 1.55], "saddle_above_the_lowest_form_eV": 0.62}, {"between": "form B and form B", "atoms_move_by_Å": [2.15, 2.15], "saddle_above_the_lowest_form_eV": 0.62}], "neighbours_of_the_atom_that_moves_farthest": {"at_the_limiting_saddle": "5 O at 2.14 to 2.44 Å and 2 Ir at 3.13 to 3.55 Å", "nearest_other_atom_there": "Ca at 2.68 Å", "nearest_O_there_had_they_not_moved": "2.04 to 2.80 Å"}, "size_correction_in_the_barrier_eV": -0.04, "by_the_learned_potential_alone": {"barrier_eV": 0.57, "energies_along_the_limiting_hop_without_size_correction_eV": [0.01, 0.28, 0.4, 0.62, 0.44, 0.3, 0.01], "limiting_hop_bows_by_Å": 0.2}}, "structure": {"cell": {"a": 9.328, "c": 11.144}, "sites": [["Ca", "6a", 0, 0, 0.25], ["Ca", "18e", 0.3615, 0, 0.25], ["Ir", "6b", 0, 0, 0], ["O", "36f", 0.0321, 0.1918, 0.3959]], "relaxed_in": "r²SCAN", "starting_structure": "a measured one from the Crystallography Open Database"}, "ground_state": {"method": "r²SCAN", "program": "dft", "energy_above_hull_meV_per_atom": 30, "magnetic_order": "ferromagnetic", "kind_of_order_is_decided_in_this_method": false}, "notes_on_the_results": {"notes": ["The supercell has 66 atoms and repeats every 9.3 Å, with the crystal's lattice held. The interstitial is neutral, since the crystal comes out as a metal. If the real one has a gap, its interstitial may be charged, and have another barrier.", "As the potential relaxes it, without DFT, the interstitial can rest in several forms. Form A is a pair of Ca atoms 2.84 Å apart, in place of one on a site of Ca1. Form B, which is 0.24 eV higher, is at (0.46, 0.13, 0.08), with 6 O at 2.19 to 2.43 Å and 3 Ca at 2.51 to 2.67 Å.", "The path that was followed crosses the crystal along ⟨−1 1 1⟩. With other hops, which only the potential followed here and puts no higher than the limiting one, a path crosses the crystal in all three directions.", "The supercell's net moment is 4.0 μB with the interstitial at rest, and 4.0 at the saddle. Each was started from one pattern of spins, and other states of the spins or orbitals, which weren't searched, could shift the barrier.", "On the potential's interstitial and saddle, r²SCAN found forces of 0.11 eV/Å (rms). Relaxing them in r²SCAN moved atoms by up to 0.04 Å. That took 1 step for the interstitial and 1 step for the saddle.", "Of 30 candidate hops, the potential has a finished band for 9. With no correction for the cell's size, it has the limiting hop's top at 0.62 eV. The lowest hop that this calculation left to the potential is one from form A to form B, of 1.55 Å, with its top at 0.31 eV. Those with no finished band include one from form A to form B, in which 2 atoms move, by 3.37 and 1.55 Å, whose roughly relaxed middle lies at 0.91 eV.", "Joining hops into one network in all three directions takes 0.62 eV, by a calculation that rests partly on structures which only the potential relaxed.", "To the potential this lattice is squeezed, with a mean pressure of 3.4 GPa, which can shift its own values. PET-OMat takes no spins as input, and learned mostly from parallel ones.", "In the supercell the potential has 0.61 eV for the saddle that limits its own easiest path, and on the same structures, with no atom moved, a second potential, MACE-MPA-0, has 0.68 eV.", "The remaining notes are on the crystal's structure and ground state.", "The magnetic order is undecided, since the lowest states are too close to rank with confidence.", "A distortion to a lower symmetry strains the crystal by up to 1.0% and shifts atoms by up to 0.03 Å, which is averaged out in the structure that is given."]}, "run_times": {"this_property": ["The learned potential PET-OMat, relaxations and nudged elastic bands for an interstitial's hops, then single points of the smaller cell in MACE-MPA-0 (67 atoms, at least 9 paths, minima and saddles relaxed again with 199 atoms): 14 min on 16 vCPUs (AMD EPYC).", "The learned potential PET-OMat, finite-difference Hessian to precondition DFT's steps, 7 runs (67 atoms): 27 to 43 s each on 4 vCPUs, summing to 4.0 min.", "r²SCAN single point, 26 runs (67 atoms, 100 k-points, spin-polarised): 5.5 to 12 min each on 16 vCPUs (AMD EPYC), summing to 3.4 h.", "Together these used 58 vCPU-hours."]}}